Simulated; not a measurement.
{"formula": "Au5Sn7", "space_group": "C2/m", "property": "Mössbauer parameters", "of": {"nucleus": "197Au"}, "method": {"name": "r²SCAN", "program": "dft", "known_error": "Those of linear gold(I) were 11 to 38% too small, and those of square-planar gold(III) up to 1.9 mm/s off, most of all where the measured one is near zero."}, "notes": ["Spin–orbit coupling is left out, which can move the gradients at and beside Au and Sn. In our tests it moved some heavy elements' by next to nothing, and Bi's in Bi₂Se₃ by over half.", "Where the asymmetry is near 1, the signs and Vzz's axis say little.", "The line was fitted to shifts from −1.47 to +2.45 mm/s, so one outside that range may be further off."], "structure": {"cell": {"a": 13.917, "b": 3.812, "c": 11.34, "beta": 104.47}, "sites": [["Au", "2a", 0, 0, 0], ["Au", "4i", 0.1164, 0, 0.4141], ["Au", "4i", 0.3047, 0, 0.1934], ["Sn", "2d", 0, 0.5, 0.5], ["Sn", "4i", 0.0457, 0, 0.7797], ["Sn", "4i", 0.2494, 0, 0.641], ["Sn", "4i", 0.3399, 0, 0.9517]], "relaxed_in": "r²SCAN", "starting_structure": "a calculated one from the Alexandria database"}, "values": {"sites": {"Au1": {"isomer_shift_mm_per_s": null, "quadrupole_splitting_mm_per_s": -1.82, "Vzz_1e21_V_per_m2": -16.8, "asymmetry": 0.39, "Vzz_axis": "at 20° to its shortest bond (to Sn)"}, "Au2": {"isomer_shift_mm_per_s": null, "quadrupole_splitting_mm_per_s": -1.63, "Vzz_1e21_V_per_m2": -14.5, "asymmetry": 0.6, "Vzz_axis": "towards a neighbouring Sn"}, "Au3": {"isomer_shift_mm_per_s": null, "quadrupole_splitting_mm_per_s": -0.85, "Vzz_1e21_V_per_m2": -7.02, "asymmetry": 0.96, "Vzz_axis": "at 69° to its shortest bond (to Sn)"}}}, "ground_state": {"method": "r²SCAN", "program": "dft", "energy_above_hull_meV_per_atom": 66, "magnetic_order": "none"}, "notes_on_the_results": {"notes": ["The parameters are for atoms at rest. Velocities are for the γ ray of 77.3 keV. The splitting has the sign of eQVzz, for the ground level's tabulated quadrupole moment Q of +547 mb (Stone, IAEA, INDC(NDS)-0833, 2021). A site's number counts its element's sites in the structure's order.", "At Au1 the isomer shift comes out as +4.42 mm/s.", "At Au2 the isomer shift comes out as +4.38 mm/s.", "At Au3 the isomer shift comes out as +3.93 mm/s.", "By Löwdin's projections in the DFT code, Au1's d orbitals hold 9.61 electrons, and dxy + dx²−y² − (dxz + dyz)/2 − dz² is +0.05, with z along the axis of Vzz; Au2's d orbitals hold 9.60 electrons, and dxy + dx²−y² − (dxz + dyz)/2 − dz² is +0.03, with z along the axis of Vzz; Au3's d orbitals hold 9.59 electrons, and dxy + dx²−y² − (dxz + dyz)/2 − dz² is −0.03, with z along the axis of Vzz. These counts move charge from anions to cations, so they compare only between sites with like neighbours, and to about 0.03 electron. A positive imbalance makes Vzz more positive, but uneven p orbitals, which aren't counted, often outweigh it.", "The isomer shift is against a source in Pt, from the density at the nucleus by a straight line that is fitted to the measured shifts of 12 sites. It misses those by nearly a fifth of their range, so the shift isn't given as a value."]}, "run_times": {"this_property": ["r²SCAN single point with electric field gradients (12 atoms, 750 k-points): 65 s on 16 vCPUs (Intel Xeon).", "r²SCAN single point with electric field gradients on a coarser k-mesh as a check (12 atoms, 400 k-points): 2.3 min on 4 vCPUs (Intel Xeon).", "r²SCAN single point (12 atoms, 400 k-points): 25 s on 16 vCPUs (AMD EPYC).", "Together these used 33 vCPU-minutes."]}}